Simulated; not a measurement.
{"formula": "Cs3Sc3ZrS8", "space_group": "R-3m", "property": "spin–orbit splittings at the band edges", "method": {"name": "r²SCAN with spin–orbit coupling", "program": "dft", "known_error": "In our tests on 11 semiconductors with no atom heavier than tellurium, r²SCAN's split-off energies were typically 5% under the measured ones (in Carrier and Wei, arXiv:cond-mat/0403409), while its gaps are usually too narrow, and its spin splittings have had only one test against measurement (Sakano et al., arXiv:1205.3005)."}, "notes": ["The bands, and so the gap, were made self-consistent with spin–orbit coupling, with no atom moved.", "The crystal has an inversion, which with time reversal keeps every level twofold, so no band's spins are split.", "The remaining notes are on the crystal's structure and ground state.", "The gap in r²SCAN+rVV10 is typically 20 to 30% too narrow, by our tests."], "values": {"r²SCAN_gap_without_the_coupling_eV": 1.72, "r²SCAN_gap_with_the_coupling_eV": 1.68, "valence_top_at": "Γ", "conduction_bottom_at": "Γ", "valence_spin_splitting_meV": 0, "valence_spin_splitting_coefficient_α_eV_Å": 0, "conduction_spin_splitting_meV": 0, "conduction_spin_splitting_coefficient_α_eV_Å": 0}, "structure": {"cell": {"a": 7.566, "c": 24.239}, "sites": [["Cs", "9d", 0.5, 0, 0.5], ["Sc", "9e", 0.5, 0, 0], ["Zr", "3a", 0, 0, 0], ["S", "6c", 0, 0, 0.2759], ["S", "18h", 0.1657, 0.8343, 0.0581]], "relaxed_in": "r²SCAN+rVV10", "starting_structure": "a calculated one from the Alexandria database"}, "ground_state": {"method": "r²SCAN+rVV10", "program": "dft", "energy_above_hull_meV_per_atom": 10, "magnetic_order": "none"}, "notes_on_the_results": {"notes": ["Without the coupling, the conduction edge at Γ has three levels within 274 meV. With it, the second pair of levels there lies 272 meV higher than the first, and the third 278 meV higher. The closest fit to one threefold level has a split-off energy of 8.8 meV. That doesn't count as a value, since unrelated levels can fit so small an energy by chance.", "Without the coupling, the valence edge isn't a threefold level that lies clear of the other bands, so it gets no split-off energy."]}, "run_times": {"this_property": ["r²SCAN single point, 2 runs (15 atoms): 9 s (25 k-points) and 20 s (100 k-points) on 4 vCPUs (Intel Xeon).", "r²SCAN single point with band energies (15 atoms, 25 k-points, bands at 39 k-points): 11 s on 16 vCPUs (Intel Xeon).", "r²SCAN single point with band energies (15 atoms, 25 k-points, bands at 3 k-points): 17 s on 4 vCPUs (Intel Xeon).", "r²SCAN+SOC single point with band energies (15 atoms, 25 k-points, with a search for the band edges over many further k-points): 15 s on 16 vCPUs (Intel Xeon).", "Together these used 10 vCPU-minutes."]}}